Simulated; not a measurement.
{"formula": "TmOI", "space_group": "P4/nmm", "property": "orbital make-up of the electronic states", "method": {"name": "r²SCAN+rVV10, with Löwdin's projections of the states", "program": "our DFT code", "known_error": "In our tests on 61 crystals, our DFT code and VASP agreed within 0.05 eV on a centre and 1 point on a share nine times in ten, but another choice of orbitals often changes a share by 10 to 60% of itself, and typically moves a centre by 0.1 eV, or by 0.3 for an early metal's d and 0.7 for a metal's p."}, "notes": ["Our DFT code projects the states on free atoms' orbitals, made orthogonal by Löwdin's method, and our own script averages over energy, so counts and shares are approximate.", "A shell's centre is the mean energy of the middle 80% of its filled states, over all its element's atoms, and its marks are the means around their 10% and 90% points. Its count includes its share of the bonds, so a formally empty shell has one too.", "What a shell has below the lowest energy that is counted, as in the 2s bands of N, O and F, is left out, so its count can be short.", "Energies are from the valence-band top, and states are counted down to −12 eV. A shell may have gaps between its marks, so its centre is a mean and needn't be a level. Weight in a distant band can pull a mark far out, and the centre too.", "The shares of the highest filled and the lowest empty state are means over any states that are degenerate with them. Those within 0.3 eV can differ, since a flatter band nearby can outweigh that state.", "The rest of the states lies in shells that aren't named, such as most elements' outer s, or in no orbital, as between the atoms. At the lowest empty state it is so large that the named shells are a poor description. Most metals' empty p shells aren't projected on, so their neighbours' counts and shares take in part of that weight.", "The d shell of Tm is wide enough to take in part of the neighbours' states, so its weight in the filled states can be too high.", "These states are calculated without spin–orbit coupling, which would split I 5p.", "The remaining notes are on the crystal's structure and ground state.", "Tm is calculated as trivalent, with its 4f electrons held in the core, so their moment and levels are left out. Its PAW file is pslibrary's, regenerated with an added f projector that was set by agreement with VASP.", "Tm's empty 4f level may really lie below the conduction band, and narrow the gap.", "The gap in r²SCAN+rVV10 is usually too narrow, unless a real 4f level lies inside it.", "With spin–orbit coupling a gap in r²SCAN+rVV10 is usually too narrow, so it needn't be nearer the real one than the gap without.", "The ground state's values with spin–orbit coupling are our DFT code's without it, plus the changes that VASP finds in r²SCAN, since our DFT code can't add it with our PAW files that hold 4f electrons in the core."], "caution": "The crystal's structure or ground state is in some doubt; see the notes after the results.", "values": {"filled_shells": {"Tm 5d": {"electrons_per_atom": 1.4, "centre_eV": -3.44, "lower_mark_eV": -6.8, "upper_mark_eV": -1.4}, "O 2p": {"electrons_per_atom": 4.9, "centre_eV": -3.23, "lower_mark_eV": -4.5, "upper_mark_eV": -1.7}, "I 5p": {"electrons_per_atom": 5.3, "centre_eV": -1.62, "lower_mark_eV": -3.3, "upper_mark_eV": -0.5}}, "shares_within_0.3_eV_of_the_valence_band_top_percent": {"I 5p": 90, "Tm 5d": 5, "O 2p": 4, "the rest": 1}, "shares_within_0.3_eV_of_the_conduction_band_bottom_percent": {"Tm 5d": 60, "O 2p": 3, "I 5p": 1, "the rest": 36}, "shares_of_the_highest_filled_state_percent": {"I 5p": 91, "O 2p": 5, "Tm 5d": 4, "the rest": 1}, "shares_of_the_lowest_empty_state_percent": {"Tm 5d": 53, "O 2p": 6, "the rest": 40}}, "structure": {"origin_choice": 2, "cell": {"a": 3.85, "c": 9.156}, "sites": [["Tm", "2c", 0.25, 0.25, 0.1155], ["O", "2a", 0.75, 0.25, 0], ["I", "2c", 0.25, 0.25, 0.6786]], "relaxed_in": "r²SCAN+rVV10", "starting_structure": "a measured one from the Crystallography Open Database"}, "ground_state": {"method": "r²SCAN+rVV10", "program": "our DFT code", "energy_above_hull_meV_per_atom": 0, "magnetic_order_without_4f_moments": "none"}, "notes_on_the_results": {"notes": ["The remaining notes are on the crystal's structure and ground state.", "Learned potentials relaxed some other structures of this formula and put them higher, and DFT didn't calculate them, so one may still be lower.", "The ground state's band edges weren't searched for again with spin–orbit coupling, so its gap with that may be too wide."]}, "run_times": {"this_property": ["Our DFT code, r²SCAN+rVV10 single point with density of states (6 atoms, 147 k-points, 1,350-point k-mesh for the density of states): 8 s on 16 vCPUs (AMD EPYC)."]}}